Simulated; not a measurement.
{"formula": "C10H6F3LiN6", "space_group": "P-1", "property": "electric field gradients and quadrupole couplings", "method": {"name": "r²SCAN+rVV10", "program": "dft", "known_error": "In our tests on 74 crystals, 83 quadrupole couplings of various elements lay typically 10% from the measured ones, and within 25% four times in five, though small ones can be far off."}, "notes": ["The gradients are for atoms at rest. Vzz is the tensor's principal value of largest size. A coupling is the size of eQVzz/h, for the isotope's tabulated quadrupole moment Q (Stone, IAEA, INDC(NDS)-0833, 2021). A site's number counts its element's sites in the structure's order.", "Our tests had no ²H, and no ¹⁴N in a molecule. Where water or a CH₃, NH₃ or NH₄ group turns, a measured coupling is an average, and can be far smaller.", "The remaining notes are on the crystal's structure and ground state.", "In a crystal of molecules, the gap in r²SCAN+rVV10 was typically 35 to 45% narrower than by G₀W₀ in our tests."], "values": {"sites": {"Li": {"Vzz_1e21_V_per_m2": -0.08, "asymmetry": 0.69, "isotope": "7Li", "quadrupole_coupling_size_MHz": 0.077, "highest_NQR_line_MHz": 0.041}, "C1": {"Vzz_1e21_V_per_m2": -3.45, "asymmetry": 0.02}, "C2": {"Vzz_1e21_V_per_m2": -4.21, "asymmetry": 0.03}, "C3": {"Vzz_1e21_V_per_m2": 2.24, "asymmetry": 0.08}, "C4": {"Vzz_1e21_V_per_m2": -4.24, "asymmetry": 0.06}, "C5": {"Vzz_1e21_V_per_m2": -3.95, "asymmetry": 0.02}, "C6": {"Vzz_1e21_V_per_m2": 0.67, "asymmetry": 0.62}, "C7": {"Vzz_1e21_V_per_m2": 2.07, "asymmetry": 0.14}, "C8": {"Vzz_1e21_V_per_m2": -3.66, "asymmetry": 0.05}, "C9": {"Vzz_1e21_V_per_m2": 1.0, "asymmetry": 0.11}, "C10": {"Vzz_1e21_V_per_m2": -0.44, "asymmetry": 0.13}, "N1": {"Vzz_1e21_V_per_m2": -8.09, "asymmetry": 0.24, "Vzz_axis": "towards a neighbouring C", "isotope": "14N", "quadrupole_coupling_size_MHz": 4.0, "highest_NQR_line_MHz": 3.24}, "N2": {"Vzz_1e21_V_per_m2": -6.77, "asymmetry": 0.05, "Vzz_axis": "along a (towards a neighbouring C)", "isotope": "14N", "quadrupole_coupling_size_MHz": 3.35, "highest_NQR_line_MHz": 2.55}, "N3": {"Vzz_1e21_V_per_m2": -6.97, "asymmetry": 0.03, "Vzz_axis": "towards a neighbouring C", "isotope": "14N", "quadrupole_coupling_size_MHz": 3.45, "highest_NQR_line_MHz": 2.61}, "N4": {"Vzz_1e21_V_per_m2": -6.99, "asymmetry": 0.35, "Vzz_axis": "towards a neighbouring C", "isotope": "14N", "quadrupole_coupling_size_MHz": 3.45, "highest_NQR_line_MHz": 2.89}, "N5": {"Vzz_1e21_V_per_m2": -8.1, "asymmetry": 0.09, "Vzz_axis": "at 49° to its shortest bond (to C)", "isotope": "14N", "quadrupole_coupling_size_MHz": 4.01, "highest_NQR_line_MHz": 3.09}, "N6": {"Vzz_1e21_V_per_m2": -7.21, "asymmetry": 0.25, "Vzz_axis": "at 48° to its shortest bond (to C)", "isotope": "14N", "quadrupole_coupling_size_MHz": 3.56, "highest_NQR_line_MHz": 2.89}, "H1": {"Vzz_1e21_V_per_m2": 2.76, "asymmetry": 0.04, "isotope": "2H", "quadrupole_coupling_size_MHz": 0.191, "highest_NQR_line_MHz": 0.145}, "H2": {"Vzz_1e21_V_per_m2": 2.67, "asymmetry": 0.04, "isotope": "2H", "quadrupole_coupling_size_MHz": 0.184, "highest_NQR_line_MHz": 0.14}, "H3": {"Vzz_1e21_V_per_m2": 2.75, "asymmetry": 0.04, "isotope": "2H", "quadrupole_coupling_size_MHz": 0.19, "highest_NQR_line_MHz": 0.144}, "H4": {"Vzz_1e21_V_per_m2": 2.79, "asymmetry": 0.04, "isotope": "2H", "quadrupole_coupling_size_MHz": 0.193, "highest_NQR_line_MHz": 0.147}, "H5": {"Vzz_1e21_V_per_m2": 2.8, "asymmetry": 0.04, "isotope": "2H", "quadrupole_coupling_size_MHz": 0.194, "highest_NQR_line_MHz": 0.147}, "H6": {"Vzz_1e21_V_per_m2": 2.8, "asymmetry": 0.04, "isotope": "2H", "quadrupole_coupling_size_MHz": 0.193, "highest_NQR_line_MHz": 0.147}, "F1": {"Vzz_1e21_V_per_m2": 27.5, "asymmetry": 0.04}, "F2": {"Vzz_1e21_V_per_m2": 27.3, "asymmetry": 0.04}, "F3": {"Vzz_1e21_V_per_m2": 27.2, "asymmetry": 0.05}}}, "structure": {"cell": {"a": 8.336, "b": 8.564, "c": 10.082, "alpha": 99.86, "beta": 100.43, "gamma": 114.91}, "sites": [["Li", "2i", 0.2334, 0.4598, 0.256], ["C", "2i", 0.1422, 0.8826, 0.4746], ["C", "2i", 0.1643, 0.6044, 0.7501], ["C", "2i", 0.1582, 0.0604, 0.8575], ["C", "2i", 0.1985, 0.2073, 0.9741], ["C", "2i", 0.2931, 0.8315, 0.1439], ["C", "2i", 0.3178, 0.0096, 0.5643], ["C", "2i", 0.3365, 0.6004, 0.7574], ["C", "2i", 0.3591, 0.2719, 0.4692], ["C", "2i", 0.4133, 0.1896, 0.5644], ["C", "2i", 0.4354, 0.8599, 0.2718], ["N", "2i", -0.0039, 0.788, 0.3992], ["N", "2i", 0.0263, 0.6064, 0.7455], ["N", "2i", 0.2309, 0.3244, 0.068], ["N", "2i", 0.3112, 0.3357, 0.3886], ["N", "2i", 0.4169, 0.9797, 0.6696], ["N", "2i", 0.4276, 0.727, 0.3286], ["H", "2i", 0.036, 0.9412, 0.8556], ["H", "2i", 0.1315, 0.0959, 0.7597], ["H", "2i", 0.2736, 0.0301, 0.8668], ["H", "2i", 0.331, 0.5303, 0.6544], ["H", "2i", 0.3587, 0.5291, 0.833], ["H", "2i", 0.4489, 0.7367, 0.7883], ["F", "2i", 0.1511, 0.6671, 0.1035], ["F", "2i", 0.2267, 0.9504, 0.1632], ["F", "2i", 0.3665, 0.8562, 0.0348]], "relaxed_in": "r²SCAN+rVV10", "starting_structure": "a measured one from the Crystallography Open Database"}, "ground_state": {"method": "r²SCAN+rVV10", "program": "dft", "energy_above_hull_meV_per_atom": 373, "magnetic_order": "none"}, "notes_on_the_results": {"notes": ["By Löwdin's projections, N1's p orbital along the axis of Vzz holds 1.49 electrons, and the two across it 1.11 each on average; N5's p orbital along the axis of Vzz holds 1.58 electrons, and the two across it 1.16 each on average; N6's p orbital along the axis of Vzz holds 1.57 electrons, and the two across it 1.19 each on average. These counts move charge from anions to cations, so they compare only between sites with like neighbours, and to about 0.03 electron. In our tests such counts followed large changes of a gradient, but not always those of about 10%.", "The remaining notes are on the crystal's structure and ground state.", "Its volume ends 7% smaller than in the measured structure from which it began. The calculation leaves out thermal and zero-point expansion."]}, "run_times": {"this_property": ["r²SCAN+rVV10 single point with electric field gradients (52 atoms, 75 k-points): 26 s on 16 vCPUs (AMD EPYC).", "r²SCAN+rVV10 single point (52 atoms, 75 k-points): 42 s on 16 vCPUs (AMD EPYC).", "Together these used 18 vCPU-minutes."]}}